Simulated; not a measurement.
{"formula": "Cr2O3", "space_group": "R-3c", "property": "relaxed structure and ground state", "method": {"name": "MS2", "program": "VASP 6.6.1", "in_general": "The crystal is relaxed with density functional theory in VASP, a plane-wave PAW code, using MS2, a meta-GGA functional, with spin. DFT starts from a learned potential's guess (PET-MAD or PET-OMat) where that lies near the starting structure, and from the starting structure too where the guess goes far. A few collinear magnetic orders are tried wherever a moment survives, and the relaxation keeps the starting symmetry unless such an order lowers it. All this is at 0 K, for perfectly ordered crystals, without zero-point energy, spin–orbit coupling, a Hubbard U or long-range dispersion forces. VASP gives the energies, forces and stresses, and our own optimiser moves the atoms and the cell, with the stress corrected for the finite cutoff. In our tests, runs on one structure settled in states up to 0.17 eV per atom apart, and volumes were up to 8% too small."}, "values": {"volume_Å3_per_atom": 9.63, "density_g_per_cm3": 5.24, "formation_energy_eV_per_atom": -2.358, "band_gap_eV": 2.91, "least_direct_gap_eV": 2.96, "magnetic_order": "antiferromagnetic", "net_spin_moment_μB_per_formula_unit": 0.0, "largest_atomic_spin_moment_μB": 2.31}, "structure": {"cell": {"a": 4.943, "c": 13.656}, "sites": [["Cr", "12c", 0, 0, 0.1534], ["O", "18e", 0.3075, 0, 0.25]], "relaxed_in": "MS2", "starting_structure": "a measured one from the Crystallography Open Database", "before_relaxation": {"space_group": "R-3c", "cell": {"a": 4.957, "c": 13.592}, "sites": [["Cr", "12c", 0, 0, 0.1525], ["O", "18e", 0.3057, 0, 0.25]]}}, "measured": ["Measured at an unlisted temperature: a = 4.957 Å and c = 13.592 Å (Sawada, Materials Research Bulletin, 1994; COD 9015000). The relaxed volume is 0.1% smaller. In the measured cell, the relaxed fractional coordinates put every atom within 0.02 Å of its measured place."], "notes_on_the_results": {"notes": ["Relaxed Cr₂O₃: space group R-3c, 10 atoms in the primitive cell, 9.63 Å³ per atom, 5.24 g/cm³", "Neighbours: Cr has 6 O (3 at 1.96 and 3 at 2.01 Å) [CrO₆ octahedron, angles 82 to 98°]. O has 4 Cr (2 at 1.96 and 2 at 2.01 Å). The shortest Cr–Cr distance is 2.64 Å.", "Formation energy: −2.358 eV per atom, from antiferromagnetic bcc Cr (space group Im-3m) and O₂ molecules.", "Magnetism: antiferromagnetic, with no net moment. Spins are opposed in all of the Cr–Cr pairs at 2.64 Å and in all at 2.88 Å. The spins form alternating (012) layers, 1.4 to 2.2 Å apart. The moments within atomic spheres, whose radii are about 0.4 of each atom's shortest bond and so grow with it, are Cr ±2.31 μB.", "This is the lowest state found from 12 collinear starts. On the structure relaxed from parallel spins, rougher runs with fewer k-points give the states these energies in meV per Cr, by the share of Cr–Cr pairs that are opposed: this order (all at 2.69 Å, all at 2.92 Å and none at 3.66 Å), −79; all at 2.69 Å, 2/3 at 2.92 Å and 1/3 at 3.66 Å, −57; none at 2.69 Å, all at 2.92 Å and all at 3.66 Å, −47; all at 2.69 Å, half at 2.92 Å and half at 3.66 Å, −45; parallel, 0. With each relaxed and with the full k-points, this state lies 94 meV per Cr below parallel spins. The list leaves out further states, from −39 up.", "Band gap (MS2): 2.91 eV, indirect, from a point near k = (0.2, 0.2, 0) to a point near k = (0.02, 0.02, 0.67). The least direct gap is 2.96 eV, at a point near k = (0, 0.38, 0.83). Here k is in the reciprocal axes of the conventional cell."]}, "run_times": {"this_calculation": ["VASP, MS2 single point, 13 runs (light settings): from 2.2 min (10 atoms, 4×4×4 k-mesh) to 16 min (20 atoms, 32 k-points, spin-polarised) on 4 vCPUs (AMD EPYC), summing to 92 min.", "VASP, MS2 single point, 2 runs (10 atoms, 6×6×6 k-mesh, spin-polarised): 4.1 to 4.5 min each on 16 vCPUs (AMD EPYC).", "The learned potential PET-OMat, finite-difference Hessian to precondition DFT's relaxation, 3 runs: from 9 s (10 atoms) to 11 s (20 atoms) on 4 vCPUs (AMD EPYC), summing to 30 s.", "VASP, MS2 relaxation, 3 runs (spin-polarised): from 4.7 min (10 atoms, 4×4×4 k-mesh, 3 steps) to 18 min (20 atoms, 24 k-points, 4 steps) on 16 vCPUs (AMD EPYC), summing to 30 min.", "VASP, MS2 single point with band energies (10 atoms, 6×6×6 k-mesh, bands at 158 k-points, spin-polarised): 39 min on 16 vCPUs (AMD EPYC).", "Together these used 27 vCPU-hours."]}}